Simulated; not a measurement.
{"formula": "HfPt6Sn", "space_group": "P4/mmm", "property": "orbital make-up of the electronic states", "method": {"name": "r²SCAN, with Löwdin's projections of the states", "program": "our DFT code", "known_error": "In our tests on 61 crystals, our DFT code and VASP agreed within 0.05 eV on a centre and 1 point on a share nine times in ten, but another choice of orbitals often changes a share by 10 to 60% of itself, and typically moves a centre by 0.1 eV, or by 0.3 for an early metal's d and 0.7 for a metal's p."}, "notes": ["Our DFT code projects the states on free atoms' orbitals, made orthogonal by Löwdin's method, and our own script averages over energy, so counts and shares are approximate.", "A shell's centre is the mean energy of the middle 80% of its filled states, over all its element's atoms, and its marks are the means around their 10% and 90% points. Its count includes its share of the bonds, so a formally empty shell has one too.", "Energies are from the Fermi level, and states are counted down to −12 eV, or −17 for Hf 5d, Sn 5s and Sn 5p. A shell may have gaps between its marks, so its centre is a mean and needn't be a level. Weight in a distant band can pull a mark far out, and the centre too.", "Densities of states are of both spins, and are converged to about 5%, except beside narrow peaks and in dips. Those at the Fermi level are averaged over about 0.1 eV, so beside a steep edge they take in its tail.", "The rest of the states lies in shells that aren't named, such as most elements' outer s, or in no orbital, as between the atoms. Most metals' empty p shells aren't projected on, so their neighbours' counts and shares take in part of that weight.", "These states are calculated without spin–orbit coupling, which would split Hf 5d, Pt 5d and Sn 5p."], "values": {"filled_shells": {"Hf 5d": {"electrons_per_atom": 2.9, "centre_eV": -4.1, "lower_mark_eV": -6.6, "upper_mark_eV": -1.6}, "Pt 5d": {"electrons_per_atom": 9.0, "centre_eV": -3.66, "lower_mark_eV": -6.0, "upper_mark_eV": -1.3}, "Sn 5s": {"electrons_per_atom": 1.4, "centre_eV": -8.36, "lower_mark_eV": -10.9, "upper_mark_eV": -1.8}, "Sn 5p": {"electrons_per_atom": 2.5, "centre_eV": -5.37, "lower_mark_eV": -7.8, "upper_mark_eV": -1.8}}, "states_at_the_fermi_level_per_eV_per_atom": 0.23, "mean_states_per_eV_per_atom_in_ranges_from_the_fermi_level": {"−1.5 to 0 eV": 0.56, "−0.3 to 0 eV": 0.35, "0 to 0.3 eV": 0.13, "0 to 1.5 eV": 0.41}, "shares_at_the_fermi_level_percent": {"Pt 5d": 90, "Sn 5p": 5, "Hf 5d": 1, "the rest": 3}, "states_at_the_fermi_level_per_eV_per_atom_of_its_element": {"Hf 5d": 0.023, "Pt 5d": 0.27, "Sn 5s": 0.003, "Sn 5p": 0.096}}, "structure": {"cell": {"a": 4.011, "c": 8.061}, "sites": [["Hf", "1a", 0, 0, 0], ["Pt", "1c", 0.5, 0.5, 0], ["Pt", "1d", 0.5, 0.5, 0.5], ["Pt", "4i", 0, 0.5, 0.2445], ["Sn", "1b", 0, 0, 0.5]], "relaxed_in": "r²SCAN", "starting_structure": "a calculated one from the Alexandria database"}, "ground_state": {"method": "r²SCAN", "program": "our DFT code", "energy_above_hull_meV_per_atom": 0, "magnetic_order": "none"}, "notes_on_the_results": {"notes": ["Within 1.5 eV of the Fermi level the density of states, per eV and atom and averaged over about 0.1 eV, is highest (0.90) at the lower end of that range. Within 1.5 eV of the Fermi level it is lowest (0.11) at +0.15 eV."]}, "run_times": {"this_property": ["Our DFT code, r²SCAN single point with density of states (8 atoms, 405 k-points, 2,048-point k-mesh for the density of states): 58 s on 4 vCPUs (AMD EPYC)."]}}